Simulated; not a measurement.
{"formula": "Nb2CoPt", "space_group": "P4/mmm", "property": "Bader charges", "method": {"name": "r²SCAN, with Bader's analysis of the density", "program": "our DFT code", "known_error": "In our tests on over 100 crystals, our DFT code's and VASP's mean charges of an element differed by 0.01 e in the median, and by about 0.3 e at most, in perchlorates, where our DFT code's match a calculation with all the electrons."}, "notes": ["A Bader charge is not an oxidation state: in a salt it's usually smaller, and in an alloy it also counts how the atoms share the space.", "Our own script averages the atoms' charges, and gives any maximum of the density on a bond between two like atoms of a non-metal or metalloid to those atoms.", "Electrons between the atoms, as in an electride, count as an atom's unless the density has a maximum there.", "The values leave out spin–orbit coupling.", "The remaining notes are on the crystal's structure and ground state.", "r²SCAN puts the magnetic metals Cr, Fe and Co too low in energy beside many of their compounds, so one that has been made can seem unstable, most of all where that element is among its competing phases.", "r²SCAN can give a metal moments that are too large, or that the real one lacks, and can choose the wrong order."], "values": {"mean_charges_e": {"Nb": 0.97, "Co": -0.33, "Pt": -1.61}, "mean_basin_volumes_Å3": {"Nb": 13.8, "Co": 13.3, "Pt": 20.7}}, "structure": {"cell": {"a": 3.966, "c": 3.914}, "sites": [["Nb", "2e", 0, 0.5, 0.5], ["Co", "1a", 0, 0, 0], ["Pt", "1c", 0.5, 0.5, 0]], "relaxed_in": "r²SCAN", "starting_structure": "a calculated one from the Alexandria database"}, "ground_state": {"method": "r²SCAN", "program": "our DFT code", "energy_above_hull_meV_per_atom": 56, "magnetic_order": "antiferromagnetic"}, "run_times": {"this_property": ["Our DFT code, r²SCAN single point with Bader charges (8 atoms, 810 k-points, spin-polarised): 67 s on 4 vCPUs (Intel Xeon)."]}}